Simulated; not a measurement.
{"formula": "TiW3", "space_group": "Fm-3m", "property": "plasma frequency and Fermi velocity", "method": {"name": "r²SCAN", "program": "The DFT code and BoltzTraP2 26.3.1", "known_error": "In our tests on 28 metals, its plasma frequencies missed the measured ones by 13% in the median and were mostly too high, most of all in the magnets Fe and FeSn, at 1.7 and 2.6 times the measured."}, "notes": ["BoltzTraP2 interpolated the bands from 120 irreducible k-points. The sums over the Fermi surface are at 300 K, without spin–orbit coupling. The plasma frequency is Drude's, unscreened. All electrons are taken to have one mean free path λ, which isn't calculated. Correlations that make electrons heavier are left out."], "caution": "The crystal's structure or ground state is in some doubt; see the notes after the results.", "values": {"plasma_frequency_eV": 7.45, "rms_fermi_velocity_1e5_m_per_s": 6.57, "resistivity_times_mean_free_path_1e-16_ohm_m2": 6.38}, "structure": {"cell": {"a": 6.32}, "sites": [["Ti", "4a", 0, 0, 0], ["W", "4b", 0.5, 0.5, 0.5], ["W", "8c", 0.25, 0.25, 0.25]], "relaxed_in": "r²SCAN", "starting_structure": "an ordered model of a disordered alloy, made by putting other elements into a structure from the Materials Project or the Crystallography Open Database and relaxing it with the learned potential PET-OMat"}, "ground_state": {"method": "r²SCAN", "program": "dft", "energy_above_hull_meV_per_atom": 35, "magnetic_order": "none"}, "notes_on_the_results": {"notes": ["The remaining notes are on the crystal's structure and ground state.", "Another structure of this formula, one built by analogy with a form of TiMo₃, in space group Immm, lies 12 meV per atom below the crystal."]}, "run_times": {"this_property": ["r²SCAN single point with band energies, 3 runs (4 atoms, 9×9×9 k-mesh): from 4 s (bands at 56 k-points) to 8 s (bands at 320 k-points) on 4 vCPUs (AMD EPYC), summing to 18 s.", "BoltzTraP2, band interpolation and Boltzmann transport, 2 runs (4 atoms, 5 bands): 11 s (120 irreducible k-points) and 12 s (56 irreducible k-points) on 4 vCPUs (AMD EPYC).", "Together these used 2.7 vCPU-minutes."]}}